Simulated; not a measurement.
{"formula": "Rb2BeSnTe4", "space_group": "Fddd", "property": "relaxed structure and formation energy", "method": {"name": "r²SCAN+rVV10", "program": "dft"}, "notes": ["A learned potential took the relaxation's first steps, and DFT finished it. No distortion of lower symmetry was looked for, except any that an order of spins or orbitals brings, so the crystal may be unstable against one.", "The values with spin–orbit coupling rest on a further run, with no atom moved. All the others leave it out.", "The hull is built from a list of measured and predicted phases of these elements, in the same method. Most of those were relaxed by a learned potential and then loosely by DFT, which in a few left the potential's cell as it was.", "The formation energy is relative to bcc Rb, hcp Be, grey Sn and trigonal Te.", "Our list of phases has no other structure of this formula, so none was compared.", "The gap in r²SCAN+rVV10 is typically 20 to 30% too narrow, by our tests.", "With spin–orbit coupling a gap in r²SCAN+rVV10 is usually too narrow, so it needn't be nearer the real one than the gap without."], "values": {"formation_energy_eV_per_atom": -0.682, "energy_above_hull_meV_per_atom": 69, "cohesive_energy_eV_per_atom": 3.06, "band_gap_eV": 1.3, "gap_is_direct": false, "least_direct_gap_eV": 1.42, "density_g_per_cm3": 4.44, "volume_Å3_per_atom": 37.8, "magnetic_order": "none", "formation_energy_with_spin_orbit_eV_per_atom": -0.676, "band_gap_with_spin_orbit_eV": 1.15, "least_direct_gap_with_spin_orbit_eV": 1.3, "dimensions_of_bonding": 3, "is_polar": false, "nearest_neighbours_Å": {"Be–Te": 2.55, "Sn–Te": 2.72, "Rb–Te": 3.86}, "neighbours": {"Rb": "8 Te at 3.86 to 4.09 Å", "Be": "4 Te at 2.55 Å [BeTe₄ tetrahedron]", "Sn": "4 Te at 2.72 Å [SnTe₄ tetrahedron, angles 98 to 118°]", "Te": "1 Be at 2.55 Å, 1 Sn at 2.72 Å and 4 Rb at 3.86 to 4.09 Å"}, "shortest_distances_of_other_pairs_Å": {"Be–Sn": 3.29}, "lowest_mixture_of_other_formulas": [{"formula": "Rb2SnTe3", "space_group": "Cmce", "share_of_atoms": 0.75, "formation_energy_eV_per_atom": -0.848, "structure_is_by_analogy": true}, {"formula": "BeTe", "space_group": "F-43m", "share_of_atoms": 0.25, "formation_energy_eV_per_atom": -0.461, "structure_is_from": "the Materials Project"}], "energy_above_that_mixture_meV_per_atom": 69}, "structure": {"origin_choice": 2, "cell": {"a": 6.578, "b": 14.525, "c": 25.321}, "sites": [["Rb", "16g", 0.125, 0.125, 0.4409], ["Be", "8a", 0.125, 0.125, 0.125], ["Sn", "8b", 0.125, 0.125, 0.625], ["Te", "32h", 0.1036, 0.2783, 0.3156]], "relaxed_in": "r²SCAN+rVV10", "before_relaxation": {"source": "a calculated one from the Alexandria database", "space_group": "Fddd", "origin_choice": 2, "cell": {"a": 6.699, "b": 15.347, "c": 25.238}, "sites": [["Rb", "16g", 0.125, 0.125, 0.4406], ["Be", "8a", 0.125, 0.125, 0.125], ["Sn", "8b", 0.125, 0.125, 0.625], ["Te", "32h", 0.1002, 0.2814, 0.3165]]}}, "notes_on_the_results": {"notes": ["Through its 4 Te, Be shares edges with 2 Sn. Through its 4 Te, Sn shares edges with 2 Be. That count leaves out Rb.", "No moments survive from a start with parallel spins.", "The band gap is indirect, from a point near k = (0, 0.18, 0) to a point near k = (0.61, 0, 0). The least direct gap lies at a point near k = (0.61, 0, 0). Here k is in the reciprocal axes of the conventional cell."], "on_the_method": {"known_error": "On compounds with a large volume per atom in our tests, it missed measured formation enthalpies by 0.06 eV per atom and volumes by 1.7% on average. Its competing phases and elements may have used any of our builds. Put on one zero, their energies agreed within 0.13 meV per atom in nine of ten, but about one magnetic run in fifty ended in another state."}}, "run_times": {"relaxation_and_ground_state": ["The learned potential PET-MAD, first guess at the structure, which DFT may not use (16 atoms): 11 s on 4 vCPUs (AMD EPYC).", "r²SCAN+rVV10 single point, 2 runs (16 atoms): 17 s (12 k-points) and 58 s (20 k-points, spin-polarised) on 4 vCPUs (Intel Xeon).", "r²SCAN+rVV10 relaxation, 2 runs (16 atoms): 18 s (20 k-points, 8 steps) and 20 s (81 k-points, 2 steps) on 16 vCPUs (Intel Xeon).", "r²SCAN+rVV10 single point with band energies, 2 runs (16 atoms, 20 k-points): 10 s (bands at 18 k-points) and 14 s (bands at 33 k-points) on 16 vCPUs (Intel Xeon).", "r²SCAN+rVV10 single point with band energies (16 atoms, 20 k-points, bands at 8 k-points): 29 s on 4 vCPUs (Intel Xeon).", "r²SCAN+rVV10+SOC single point with band energies, 2 runs (16 atoms, 12 k-points): 20 s (bands at 11 k-points) and 27 s (with a search for the band edges over many further k-points) on 16 vCPUs (Intel Xeon).", "Together these used 37 vCPU-minutes."]}}